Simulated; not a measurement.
{"formula": "Y2ScCu4Si4", "space_group": "Immm", "property": "plasma frequency and Fermi velocity", "method": {"name": "r²SCAN", "program": "The DFT code and BoltzTraP2 26.3.1", "known_error": "In our tests on 28 metals, its plasma frequencies missed the measured ones by 13% in the median and were mostly too high, most of all in the magnets Fe and FeSn, at 1.7 and 2.6 times the measured."}, "notes": ["BoltzTraP2 interpolated the bands from 520 irreducible k-points. The sums over the Fermi surface are at 300 K, without spin–orbit coupling. The plasma frequency is Drude's, unscreened. All electrons are taken to have one mean free path λ, which isn't calculated. Correlations that make electrons heavier are left out."], "values": {"plasma_frequency_eV": 3.16, "rms_fermi_velocity_1e5_m_per_s": 5.67, "resistivity_times_mean_free_path_1e-16_ohm_m2": 29.9, "lowest_plasma_frequency_eV": 2.37, "highest_plasma_frequency_eV": 4.03, "resistivity_times_mean_free_path_along_best_axis_1e-16_ohm_m2": 20.6, "resistivity_times_mean_free_path_along_worst_axis_1e-16_ohm_m2": 52.6}, "structure": {"cell": {"a": 4.107, "b": 6.403, "c": 13.527}, "sites": [["Y", "4i", 0, 0, 0.37], ["Sc", "2b", 0, 0.5, 0.5], ["Cu", "8l", 0, 0.1903, 0.1686], ["Si", "4g", 0, 0.3084, 0], ["Si", "4j", 0.5, 0, 0.2128]], "relaxed_in": "r²SCAN", "starting_structure": "a calculated one from the Open Quantum Materials Database"}, "ground_state": {"method": "r²SCAN", "program": "dft", "energy_above_hull_meV_per_atom": 34, "magnetic_order": "none"}, "notes_on_the_results": {"notes": ["The plasma frequency is 4.03 eV along a, 2.84 along b and 2.37 along c, with a root mean square of 3.16. On their own k-mesh, these sums have 0.19 states per eV and atom at the Fermi level.", "The resistivity times λ is 20.6 × 10⁻¹⁶ Ω m² along a, 30.6 along b and 52.6 along c, with a harmonic mean of 29.9."]}, "run_times": {"this_property": ["r²SCAN single point with band energies, 5 runs (11 atoms, 240 k-points): from 8 s (bands at 77 k-points) to 20 s (bands at 320 k-points) on 16 vCPUs (AMD EPYC), summing to 74 s.", "BoltzTraP2, band interpolation and Boltzmann transport, 3 runs (11 atoms, 4 bands): from 3 s (77 irreducible k-points) to 5 s (520 irreducible k-points) on 4 vCPUs (AMD EPYC), summing to 12 s.", "Together these used 21 vCPU-minutes."]}}